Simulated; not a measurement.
{"formula": "MgSO4·5H2O", "space_group": "P-1", "property": "relaxed structure and formation energy", "method": {"name": "r²SCAN+rVV10", "program": "dft", "known_error": "On molecular and organic crystals with hydrogen in our tests, none with a Hubbard U, it put 14 formation energies 0.1 eV per atom below their measured enthalpies, and made volumes 5% too small, on average. Its competing phases and elements may have used any of our builds. Put on one zero, their energies agreed within 0.13 meV per atom in nine of ten, but about one magnetic run in fifty ended in another state."}, "notes": ["The hull is built from a list of measured and predicted phases of these elements, in the same method. Most of those were relaxed by a learned potential and then loosely by DFT, which in a few left the potential's cell as it was.", "The formation energy leaves out zero-point energy, which matters with so much hydrogen.", "A label such as Mg1 counts that element's sites, in the structure's order.", "The formation energy is relative to hcp Mg, H₂ molecules, orthorhombic S₈ and O₂ molecules.", "The gap in r²SCAN+rVV10 is typically 20 to 30% too narrow, by our tests."], "caution": "Some of these results are doubtful; see the notes after them.", "structure": {"cell": {"a": 5.488, "b": 6.603, "c": 10.523, "alpha": 69.03, "beta": 82.24, "gamma": 78.84}, "sites": [["Mg", "1a", 0, 0, 0], ["Mg", "1b", 0, 0, 0.5], ["H", "2i", -0.0207, 0.4082, 0.348], ["H", "2i", 0.1946, 0.249, 0.5799], ["H", "2i", 0.1574, 0.8182, 0.7942], ["H", "2i", 0.2177, 0.3186, 0.9841], ["H", "2i", 0.2931, 0.6208, 0.6383], ["H", "2i", 0.2618, 0.3068, 0.8351], ["H", "2i", 0.1712, 0.4849, 0.1277], ["H", "2i", 0.4306, 0.0779, 0.5831], ["H", "2i", 0.2553, 0.2335, 0.2054], ["H", "2i", 0.3766, 0.7587, 0.8859], ["S", "2i", 0.2848, 0.7705, 0.2808], ["O", "2i", 0.1251, 0.7042, 0.6402], ["O", "2i", 0.1385, 0.294, 0.9134], ["O", "2i", 0.2753, 0.1393, 0.5389], ["O", "2i", 0.2162, 0.8532, 0.8657], ["O", "2i", 0.0903, 0.6323, 0.3426], ["O", "2i", 0.2475, 0.9502, 0.3415], ["O", "2i", 0.2725, 0.8749, 0.1318], ["O", "2i", 0.2964, 0.3584, 0.1264], ["O", "2i", 0.4657, 0.3572, 0.6903]], "relaxed_in": "r²SCAN+rVV10", "before_relaxation": {"source": "a calculated one from the Materials Project", "space_group": "P-1", "cell": {"a": 6.259, "b": 6.433, "c": 10.524, "alpha": 73.23, "beta": 85.81, "gamma": 75.78}, "sites": [["Mg", "1a", 0, 0, 0], ["Mg", "1b", 0, 0, 0.5], ["H", "2i", 0.0004, 0.3934, 0.3412], ["H", "2i", 0.0475, 0.2838, 0.6017], ["H", "2i", 0.1375, 0.7906, 0.799], ["H", "2i", 0.2303, 0.2956, 0.9986], ["H", "2i", 0.2564, 0.5748, 0.6542], ["H", "2i", 0.273, 0.2561, 0.8567], ["H", "2i", 0.304, 0.476, 0.1427], ["H", "2i", 0.3048, 0.1885, 0.6046], ["H", "2i", 0.3171, 0.2211, 0.2155], ["H", "2i", 0.3487, 0.7675, 0.8795], ["S", "2i", 0.313, 0.7609, 0.2853], ["O", "2i", 0.1153, 0.6905, 0.6476], ["O", "2i", 0.1624, 0.2584, 0.9282], ["O", "2i", 0.1671, 0.1714, 0.5742], ["O", "2i", 0.1861, 0.8215, 0.8771], ["O", "2i", 0.2051, 0.5773, 0.3555], ["O", "2i", 0.2422, 0.9518, 0.3465], ["O", "2i", 0.2565, 0.8369, 0.142], ["O", "2i", 0.3605, 0.3242, 0.1342], ["O", "2i", 0.4418, 0.3185, 0.7022]]}}, "values": {"formation_energy_eV_per_atom": -1.389, "energy_above_hull_meV_per_atom": 12, "cohesive_energy_eV_per_atom": 3.96, "band_gap_eV": 5.79, "gap_is_direct": true, "least_direct_gap_eV": 5.79, "density_g_per_cm3": 2.01, "volume_Å3_per_atom": 8.3, "magnetic_order": "none", "dimensions_of_bonding": 1, "is_polar": false, "nearest_neighbours_Å": {"H–O": 0.97, "S–O": 1.47, "Mg–O": 2.03}, "neighbours": {"Mg1 and Mg2": "6 O at 2.03 to 2.10 Å [MgO₆ octahedron, angles 85 to 95°]", "H1, H4, H5 and H6": "1 O at 0.98 to 0.99 Å, facing 1 O at 1.69 to 1.75 Å (O–H···O 144 to 174°)", "H2, H7, H8, H9 and H10": "1 O at 0.97 to 0.98 Å, facing 1 O at 1.82 to 2.00 Å (O–H···O 148 to 165°)", "H3": "1 O at 0.97 Å, facing 1 O at 2.06 Å (O–H···O 165°)", "S": "4 O (2 at 1.47, 1 at 1.48 and 1 at 1.51 Å)", "O1, O2, O3 and O4": "2 H at 0.97 to 0.99 Å (102 to 107° apart) and 1 Mg at 2.04 to 2.10 Å", "O5 and O9": "1 S at 1.47 Å", "O6 and O7": "1 S at 1.48 to 1.51 Å and 1 Mg at 2.03 to 2.08 Å", "O8": "2 H at 0.98 Å (107° apart)"}, "lowest_mixture_of_other_formulas": [{"formula": "MgSO4·7H2O", "space_group": "P2_12_12_1", "share_of_atoms": 0.857, "formation_energy_eV_per_atom": -1.328, "structure_is_from": "the Materials Project"}, {"formula": "MgSO4·H2O", "space_group": "C2/c", "share_of_atoms": 0.143, "formation_energy_eV_per_atom": -1.841, "structure_is_from": "the Materials Project"}], "energy_above_that_mixture_meV_per_atom": 12}, "measured": ["Measured: density 1.904 g/cm³ (pentahydrite, X-ray).", "Measured: density 1.93 g/cm³ (pentahydrite)."], "notes_on_the_results": {"notes": ["DFT reaches this structure both by itself and after a learned potential has taken the relaxation's first steps. No distortion of lower symmetry was looked for, except any that an order of spins or orbitals brings, so the crystal may be unstable against one.", "The crystal's relaxation moved far from the starting structure.", "Through its 6 O, each Mg shares corners with 2 S. Through its 4 O, S shares corners with 2 Mg.", "The strongest bonds, judged by their lengths, form chains and separate H₂O groups, and the shortest contact between those is H–O at 1.69 Å. That joins two of one kind of part, and not parts of different kinds. Between atoms other than H it is O–O at 2.60 Å.", "Another structure of this formula, a measured one (COD 9007552) in space group P-1 too but with its atoms arranged differently, lies 11 meV per atom below the crystal. That structure has a formation energy of −1.401 eV per atom and 8.3 Å³ per atom, and is listed with 42 atoms in its primitive cell. On its own mesh of k-points, that structure's gap is 6.1 eV in r²SCAN+rVV10.", "No moments survive from a start with parallel spins.", "The band gap is direct, at Γ."]}, "run_times": {"relaxation_and_ground_state": ["The learned potential PET-MAD, first guess at the structure, which DFT may not use (42 atoms): 79 s on 4 vCPUs (AMD EPYC).", "r²SCAN+rVV10 single point, 2 runs (42 atoms, 32 k-points, spin-polarised): 14 to 18 s each on 16 vCPUs (AMD EPYC).", "r²SCAN+rVV10 relaxation, 4 runs (42 atoms): from 9 s (18 k-points, 4 steps) to 33 s (32 k-points, 12 steps) on 16 vCPUs (AMD EPYC), summing to 77 s.", "r²SCAN+rVV10 single point with band energies, 2 runs (42 atoms, 32 k-points): 8 s (bands at 7 k-points) and 21 s (bands at 110 k-points) on 16 vCPUs (AMD EPYC).", "Together these used 42 vCPU-minutes."]}}